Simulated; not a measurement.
{"formula": "Rb3HTe2O8", "space_group": "C2/m", "property": "spin–orbit splittings at the band edges", "method": {"name": "r²SCAN with spin–orbit coupling", "program": "dft", "known_error": "In our tests on 11 semiconductors with no atom heavier than tellurium, r²SCAN's split-off energies were typically 5% under the measured ones (in Carrier and Wei, arXiv:cond-mat/0403409), while its gaps are usually too narrow, and its spin splittings have had only one test against measurement (Sakano et al., arXiv:1205.3005)."}, "notes": ["The bands, and so the gap, were made self-consistent with spin–orbit coupling, with no atom moved.", "The crystal has an inversion, which with time reversal keeps every level twofold, so no band's spins are split.", "Coordinates of k are in the reciprocal axes of the conventional cell.", "The remaining notes are on the crystal's structure and ground state.", "The gap in r²SCAN is typically 20 to 30% too narrow, by our tests."], "structure": {"cell": {"a": 10.999, "b": 6.303, "c": 8.402, "beta": 114.91}, "sites": [["Rb", "2a", 0, 0, 0], ["Rb", "4i", 0.1973, 0, 0.6004], ["H", "2b", 0, 0.5, 0], ["Te", "4i", 0.4244, 0, 0.2363], ["O", "4i", 0.2689, 0, 0.2609], ["O", "4i", 0.3886, 0, 0.9978], ["O", "8j", 0.0218, 0.2608, 0.3201]], "relaxed_in": "r²SCAN", "starting_structure": "a calculated one, made by putting other elements into a structure from the Materials Project or the Crystallography Open Database and relaxing it with the learned potential PET-OMat"}, "values": {"r²SCAN_gap_without_the_coupling_eV": 3.34, "r²SCAN_gap_with_the_coupling_eV": 3.34, "valence_top_at": "zone-boundary point k = (0, 0, 0.5)", "conduction_bottom_at": "Γ", "valence_spin_splitting_meV": 0, "valence_spin_splitting_coefficient_α_eV_Å": 0, "conduction_spin_splitting_meV": 0, "conduction_spin_splitting_coefficient_α_eV_Å": 0}, "ground_state": {"method": "r²SCAN", "program": "dft", "energy_above_hull_meV_per_atom": 57, "magnetic_order": "none"}, "notes_on_the_results": {"notes": ["Without the coupling, neither edge is a threefold level that lies clear of the other bands, so no split-off energy is given."]}, "run_times": {"this_property": ["r²SCAN+SOC single point with band energies (14 atoms, 45 k-points, with a search for the band edges over many further k-points): 16 s on 16 vCPUs (Intel Xeon)."]}}